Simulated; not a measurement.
{"formula": "KAg2AsSe3S", "space_group": "Cm", "property": "refractive index and optical absorption", "method": {"name": "r²SCAN+rVV10 by independent particles, moved to HSE06's gap, without excitons, local fields, phonons or spin–orbit coupling", "program": "dft", "known_error": "In our tests on 54 crystals with direct gaps over 1.2 eV, it missed the refractive index measured below the gap by 3% on average, while Abbe numbers were about a quarter too high, and absorption near the edge was often only half the measured."}, "notes": ["Local fields, which are strong in a molecule or a molecular ion, would lower the index most along its bonds, and can halve the birefringence.", "The onsets share the error of HSE06's gap. In our tests on 80 compounds of Cu or Ag, HSE06 missed the measured gap by 0.35 eV on average, and was usually too narrow.", "Coordinates of k are in the reciprocal axes of the conventional cell.", "The remaining notes are on the crystal's structure and ground state.", "r²SCAN+rVV10 puts Cu's and Ag's filled d levels too high, so such a compound's gap is typically 0.6 to 1.1 eV too narrow, and can close."], "caution": "Some of these results are doubtful; see the notes after them.", "values": {"refractive_index_at_long_wavelengths": 2.64, "electronic_permittivity": 6.98, "refractive_index_at_589_nm": 3.26, "refractive_index_at_589_nm_by_polarisation": {"at 8° from a": 2.99, "nearly perpendicular to the ab plane": 3.15, "along b": 3.62}, "birefringence_at_long_wavelengths": 0.288, "birefringence_at_589_nm": 0.636, "abbe_number": null, "onset_of_direct_absorption_at_1_per_μm_eV": 2.04, "onset_above_band_gap_eV": 0.77, "onset_of_direct_absorption_at_10_per_μm_eV": 2.27, "direct_absorption_at_589_nm_per_μm": 4.5, "efficiency_of_an_ideal_solar_cell_0.5_μm_thick_by_direct_absorption_percent": 14.1}, "structure": {"cell": {"a": 8.626, "b": 9.684, "c": 6.566, "beta": 132.13}, "sites": [["K", "2a", 0, 0, 0], ["Ag", "4b", -0.009, 0.2602, 0.422], ["As", "2a", 0.5011, 0, -0.0263], ["Se", "2a", 0.1377, 0, 0.6117], ["Se", "4b", 0.1293, 0.3004, -0.0693], ["S", "2a", 0.5816, 0, 0.3682]], "relaxed_in": "r²SCAN+rVV10", "starting_structure": "a calculated one from the Open Quantum Materials Database"}, "ground_state": {"method": "r²SCAN+rVV10", "program": "dft", "energy_above_hull_meV_per_atom": 20, "magnetic_order": "none"}, "notes_on_the_results": {"notes": ["Every transition is moved up by 0.64 eV, which makes the least direct gap 1.52 eV, as in HSE06. The band gap in HSE06 is 1.27 eV, and without phonons nothing is absorbed between the two.", "The transition across r²SCAN+rVV10's least direct gap, at the zone-boundary point k = (1, 0, −0.5), is weak: its Kane energy 2|p|²/m is 0.05 eV, as a mean over polarisations. The first transition at that point whose mean Kane energy is 1 eV or more lies 2.09 eV higher.", "Direct absorption that is under 1 per μm, but can still matter in a thick piece, begins at the least direct gap of 1.52 eV.", "The polarisations' onsets lie close together: their spread, from where one reaches 1 per μm to where all do, is 0.01 eV.", "Up to 9 eV, the mean ε₂, smoothed by 0.1 eV, has peaks of 6.3 at 3.5 eV, 6.3 at 4.1 eV, 8.7 at 5.5 eV and 6.7 at 7.6 eV.", "Light of 589 nm lies above the direct gap, so the index there is the real part of a complex one, which we haven't tested and which can change fast with the wavelength. The mean index rises by 0.0543 from 656 to 486 nm, for an Abbe number of 41.7, which doesn't count, since the crystal absorbs at or near those wavelengths.", "Sunlight (AM1.5G) offers 36.6 mA/cm² above the band gap of 1.27 eV, of which a film 500 nm thick on a mirror, with no reflection at its front, absorbs 16.0 by direct transitions. With only the radiative loss of a perfect absorber with that gap, a film's efficiency would be 14.1%.", "The remaining notes are on the crystal's structure and ground state.", "The crystal's relaxation moved far from the starting structure."]}, "run_times": {"this_property": ["HSE06 single point with band energies (8 atoms, 75 k-points, bands at 6 k-points): 1.8 min on 16 vCPUs (Intel Xeon).", "r²SCAN+rVV10 single point with independent-particle optics (8 atoms, 168 k-points, 84-point k-mesh for the optics, 96 bands, k·p interpolation between the k-points): 73 s on 4 vCPUs (Intel Xeon).", "r²SCAN+rVV10 single point with independent-particle optics (8 atoms, 168 k-points, 1 k-point for the optics, 13 empty bands): 67 s on 4 vCPUs (Intel Xeon).", "Together these used 38 vCPU-minutes."]}}